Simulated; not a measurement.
{"formula": "Ti5TaRh6", "space_group": "Immm", "property": "electric field gradients and quadrupole couplings", "method": {"name": "r²SCAN", "program": "dft", "known_error": "In our tests on 74 crystals, none a known magnet or with a U, 83 quadrupole couplings lay typically 10% from the measured ones, but small ones can be far off, and in four salts with nearly degenerate d orbitals Fe's Mössbauer splittings were mostly 1.6 to 3 times too large."}, "notes": ["The gradients are for atoms at rest. Vzz is the tensor's principal value of largest size. A coupling is the size of eQVzz/h, for the isotope's tabulated quadrupole moment Q (Stone, IAEA, INDC(NDS)-0833, 2021). A site's number counts its element's sites in the structure's order.", "Spin–orbit coupling is left out, which can move the gradients at and beside Ta. In our tests it moved some heavy elements' by next to nothing, and Bi's in Bi₂Se₃ by over half.", "The gradients are those of the magnetic state, whose order, uneven filling of the orbitals or slight distortion can give a site a gradient or an asymmetry that the structure's symmetry forbids. Where it makes a site's atoms differ, the largest is given. An NQR line leaves out the hyperfine field of that order, which would split it."], "caution": "Some of these results are doubtful; see the notes after them.", "structure": {"cell": {"a": 4.202, "b": 6.944, "c": 12.194}, "sites": [["Ti", "2a", 0, 0, 0], ["Ti", "4i", 0, 0, 0.3552], ["Ti", "4j", 0.5, 0, 0.1857], ["Ta", "2d", 0.5, 0, 0.5], ["Rh", "4h", 0, 0.287, 0.5], ["Rh", "8l", 0, 0.2263, 0.1675]], "relaxed_in": "r²SCAN", "starting_structure": "a guess, made by putting other elements into another crystal's structure, and relaxing or resizing it with learned potentials"}, "values": {"sites": {"Ti1": {"Vzz_1e21_V_per_m2": 1.42, "asymmetry": 0.89, "Vzz_axis": "along c", "isotope": "49Ti", "quadrupole_coupling_size_MHz": 8.46, "highest_NQR_line_MHz": 1.66}, "Ti2": {"Vzz_1e21_V_per_m2": 1.11, "asymmetry": 0.88, "Vzz_axis": "along a", "isotope": "49Ti", "quadrupole_coupling_size_MHz": 6.63, "highest_NQR_line_MHz": 1.3}, "Ti3": {"Vzz_1e21_V_per_m2": 0.85, "asymmetry": 0.47, "Vzz_axis": "along c", "isotope": "49Ti", "quadrupole_coupling_size_MHz": 5.06, "highest_NQR_line_MHz": 1.06}, "Ta": {"Vzz_1e21_V_per_m2": 10.9, "asymmetry": 0.71, "isotope": "181Ta", "quadrupole_coupling_size_MHz": 832, "highest_NQR_line_MHz": 169}, "Rh1": {"Vzz_1e21_V_per_m2": -3.82, "asymmetry": 0.11}, "Rh2": {"Vzz_1e21_V_per_m2": 5.2, "asymmetry": 0.67}}}, "ground_state": {"method": "r²SCAN", "program": "dft", "energy_above_hull_meV_per_atom": 0, "magnetic_order": "antiferromagnetic"}, "notes_on_the_results": {"notes": ["At Ti3, a coarser mesh of k-points changes the gradient by 5%.", "At Ta, Rh1 and Rh2, a coarser mesh of k-points may change the gradient by up to a quarter, or by 0.04 × 10²¹ V/m² where it is small.", "Where the asymmetry is near 1, Vzz's sign and axis say little.", "The remaining notes are on the crystal's structure and ground state.", "Only some starts reach its moments, and DFT often gives such a metal moments that the real one lacks, so this one's may not be real."]}, "run_times": {"this_property": ["r²SCAN single point with electric field gradients, 2 runs (12 atoms, spin-polarised): 57 s (480 k-points) and 2.6 min (1,080 k-points) on 16 vCPUs (AMD EPYC)."]}}